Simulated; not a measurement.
{"formula": "La4SnSb2Te", "space_group": "I-4m2", "property": "electric field gradients and quadrupole couplings", "method": {"name": "r²SCAN+rVV10", "program": "dft", "known_error": "In our tests on 74 crystals, 83 quadrupole couplings of various elements lay typically 10% from the measured ones, and within 25% four times in five, though small ones can be far off."}, "notes": ["The gradients are for atoms at rest. Vzz is the tensor's principal value of largest size. A coupling is the size of eQVzz/h, for the isotope's tabulated quadrupole moment Q (Stone, IAEA, INDC(NDS)-0833, 2021). A site's number counts its element's sites in the structure's order.", "Spin–orbit coupling is left out, which can move the gradients at and beside Sn, Sb and Te. In our tests it moved some heavy elements' by next to nothing, and Bi's in Bi₂Se₃ by over half."], "caution": "Some of these results are doubtful; see the notes after them.", "structure": {"cell": {"a": 6.525, "c": 13.05}, "sites": [["La", "4e", 0, 0, 0.2501], ["La", "4f", 0, 0.5, 0.003], ["Sn", "2a", 0, 0, 0], ["Sb", "2b", 0, 0, 0.5], ["Sb", "2c", 0, 0.5, 0.25], ["Te", "2d", 0, 0.5, 0.75]], "relaxed_in": "r²SCAN+rVV10", "starting_structure": "a calculated one from the Alexandria database"}, "values": {"sites": {"La1": {"Vzz_1e21_V_per_m2": 6.37, "asymmetry": 0.39, "isotope": "139La", "quadrupole_coupling_size_MHz": 31.7, "highest_NQR_line_MHz": 6.69}, "La2": {"Vzz_1e21_V_per_m2": 3.25, "asymmetry": 0.07, "isotope": "139La", "quadrupole_coupling_size_MHz": 16.2, "highest_NQR_line_MHz": 3.46}, "Sn": {"Vzz_1e21_V_per_m2": -3.05, "asymmetry": 0.0}, "Sb1": {"Vzz_1e21_V_per_m2": 1.68, "asymmetry": 0.0, "Vzz_axis": "along c (towards a neighbouring La)", "isotope": "121Sb", "quadrupole_coupling_size_MHz": 22.1, "highest_NQR_line_MHz": 6.63}, "Sb2": {"Vzz_1e21_V_per_m2": -3.95, "asymmetry": 0.0, "Vzz_axis": "along c (towards a neighbouring La)", "isotope": "121Sb", "quadrupole_coupling_size_MHz": 51.9, "highest_NQR_line_MHz": 15.6}, "Te": {"Vzz_1e21_V_per_m2": -0.7, "asymmetry": 0.0}}}, "ground_state": {"method": "r²SCAN+rVV10", "program": "dft", "energy_above_hull_meV_per_atom": 15, "magnetic_order": "none"}, "notes_on_the_results": {"notes": ["By Löwdin's projections, Sb1's p orbital along the axis of Vzz holds 1.29 electrons, and the two across it 1.30 each on average; Sb2's p orbital along the axis of Vzz holds 1.31 electrons, and the two across it 1.30 each on average. These counts move charge from anions to cations, so they compare only between sites with like neighbours, and to about 0.03 electron. In our tests an imbalance of under 0.2 electron followed the gradient poorly.", "At La1, La2, Sn and Te, a coarser mesh of k-points may change the gradient by up to a quarter, or by 0.04 × 10²¹ V/m² where it is small."]}, "run_times": {"this_property": ["r²SCAN+rVV10 single point with electric field gradients, 2 runs (8 atoms): 18 s (1,600 k-points) and 28 s (800 k-points) on 16 vCPUs.", "r²SCAN+rVV10 single point (8 atoms, 392 k-points): 61 s on 4 vCPUs (Intel Xeon).", "Together these used 16 vCPU-minutes."]}}